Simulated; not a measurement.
{"formula": "CaSnTeO6", "space_group": "P-31c", "property": "Seebeck coefficient against doping and temperature", "of": {"carriers": "electrons"}, "method": {"name": "Boltzmann equation at a constant relaxation time, on HSE06's bands with spin–orbit coupling, as our own script fitted them to its levels and r²SCAN's", "program": "The DFT code and BoltzTraP2 26.3.1", "known_error": "In our only tests with gaps over 1 eV in r²SCAN, on three oxides and TiCoSb, whose gaps reach 2.2 eV, it fell short of all 14 measured coefficients, typically by a third. Our checks add no k-points between the lines that a note describes, so a value can occasionally be off by several times what they show, above all where many bands cross near an edge, as in a supercell."}, "notes": ["Each mass is that of one parabolic band with as many electrons and the same conductivity or Seebeck coefficient.", "The values without an axis are for grains of all orientations side by side.", "While one sign of carrier conducts, the coefficient depends on how the relaxation time changes with energy, and not on its length. The second set of values has scattering in proportion to the density of states, which in doped crystals missed measurements by more, nearly always falling short, and sometimes had the wrong sign.", "The highest power factor is sought among the dopings of 10¹⁷ to 10²¹ per cm³ that give the coefficient the carriers' own sign, and leave the Fermi level within 0.5 eV of the gap.", "Doping only moves the Fermi level in the static crystal's bands, which is crude at 10²¹ per cm³. Phonon drag and polarons are left out, and whether the crystal can be so doped or so heated isn't calculated.", "The remaining notes are on the crystal's structure and ground state.", "The gap in r²SCAN is typically 20 to 30% too narrow, by our tests."], "caution": "Some of these results are doubtful; see the notes after them.", "structure": {"cell": {"a": 5.285, "c": 9.99}, "sites": [["Ca", "2b", 0, 0, 0], ["Sn", "2c", "1/3", "2/3", 0.25], ["Te", "2d", "2/3", "1/3", 0.25], ["O", "12i", 0.0191, 0.3767, 0.6413]], "relaxed_in": "r²SCAN", "starting_structure": "a calculated one from the Alexandria database"}, "values": {"net_doping_per_cm3": [1e+18, 1e+19, 1e+20, 1e+21], "seebeck_coefficient_microvolt_per_K": {"300 K": [-383, -194, -60, null], "600 K": [-474, -279, -111, null], "900 K": [-528, -332, -152, null]}, "seebeck_coefficient_with_scattering_by_density_of_states_microvolt_per_K": {"300 K": [-336, -153, -36, null], "600 K": [-424, -231, -73, null], "900 K": [-476, -280, -105, null]}, "seebeck_coefficient_by_axis_microvolt_per_K": {"a": {"300 K": [-383, -195, -60, null], "600 K": [-474, -280, -112, null], "900 K": [-529, -333, -153, null]}, "c": {"300 K": [-382, -194, -59, null], "600 K": [-473, -278, -110, null], "900 K": [-526, -330, -149, null]}}, "conductivity_over_relaxation_time_1e18_per_ohm_m_s": {"300 K": [0.066, 0.65, 6.1, null], "600 K": [0.063, 0.63, 5.9, null], "900 K": [0.06, 0.6, 5.7, null]}, "conductivity_over_relaxation_time_by_axis_1e18_per_ohm_m_s": {"a": {"300 K": [0.073, 0.72, 6.7, null], "600 K": [0.07, 0.69, 6.6, null], "900 K": [0.067, 0.67, 6.4, null]}, "c": {"300 K": [0.052, 0.51, 4.7, null], "600 K": [0.049, 0.49, 4.6, null], "900 K": [0.047, 0.46, 4.4, null]}}, "fermi_level_above_the_conduction_band_bottom_eV": {"300 K": [-0.05, 0.02, 0.17, null], "600 K": [-0.16, -0.03, 0.16, null], "900 K": [-0.28, -0.1, 0.14, null]}, "conductivity_mass_in_electron_masses": {"300 K": [0.43, 0.43, 0.47, null], "600 K": [0.45, 0.45, 0.48, null], "900 K": [0.47, 0.47, 0.49, null]}, "seebeck_mass_in_electron_masses": {"300 K": [0.42, 0.42, 0.44, null], "600 K": [0.43, 0.43, 0.44, null], "900 K": [0.44, 0.44, 0.45, null]}, "highest_power_factor_over_relaxation_time_1e10_W_per_m_K2_s": {"300 K": 2.7, "600 K": 7.4, "900 K": 13}, "doping_at_that_power_factor_per_cm3": {"300 K": 2e+19, "600 K": 7e+19, "900 K": 1e+20}, "seebeck_coefficient_at_that_power_factor_microvolt_per_K": {"300 K": -132, "600 K": -132, "900 K": -137}, "gap_of_these_bands_eV": 4.62}, "ground_state": {"method": "r²SCAN", "program": "dft", "energy_above_hull_meV_per_atom": 0, "magnetic_order": "none"}, "notes_on_the_results": {"notes": ["The bands are r²SCAN's, corrected by a fit to HSE06's own levels at 38 k-points. Near the edges the fit misses a point that is left out of it by about 6 meV, on average.", "The bands have a gap of 4.62 eV, against a gap of 3.50 eV in r²SCAN with spin–orbit coupling.", "Within 0.3 eV of their bottom, the conduction bands have minima at Γ (one valley).", "The sums count the calculated bands' states within 1.2 eV of the band edges, with BoltzTraP2's limit on the Fermi function's argument (fd._FD_XMAX) set to 60. For the second set, our script finds the mean squared velocity at each energy in bins of 0.005 meV, on up to eight randomly shifted k-meshes.", "BoltzTraP2 interpolated the bands from 118 k-points that symmetry leaves distinct, and misses further points near the edges by about 3 meV. The crystal's lattice planes lie up to 10.0 Å apart, so each k-point near a band edge was put on a line of 16 across the zone, at right angles to those planes. As a check, the sums were repeated with lines of half as many, and with a Fourier series that is smoother from one line to the next, each time with other random shifts. That changes the given tables of Seebeck coefficients and conductivities by 2% or less, with a coefficient's size taken as at least 86 μV/K and at most 500.", "A null Seebeck coefficient at one doping is where the Fermi level would lie over 0.5 eV beyond the gap, which wasn't calculated."]}, "run_times": {"this_property": ["r²SCAN+SOC single point with band energies, 4 runs (18 atoms, 48 k-points): from 17 s (bands at 8 k-points) to 46 s (bands at 58 k-points) on 16 vCPUs (Intel Xeon), summing to 1.9 min.", "Gaussian-process model of a hybrid's correction to the bands, 3 runs: 1 to 2 s each on 4 vCPUs (AMD EPYC), summing to 5 s.", "HSE06+SOC single point with band energies, 4 runs (18 atoms, 32 k-points, light settings): from 73 s (bands at 9 k-points) to 3.6 min (bands at 6 k-points) on 32 vCPUs, summing to 7.8 min.", "r²SCAN+SOC single point with band energies (18 atoms, 48 k-points, bands at 83 k-points): 69 s on 16 vCPUs (Intel Xeon).", "BoltzTraP2, band interpolation and Boltzmann transport, 3 runs (18 atoms, 18 bands): from 21 s (118 irreducible k-points) to 22 s (70 irreducible k-points) on 4 vCPUs (Intel Xeon), summing to 64 s.", "BoltzTraP2, band interpolation and search for valleys (18 atoms, 18 bands, 41 irreducible k-points): 2 s on 4 vCPUs (Intel Xeon).", "Together these used 5.1 vCPU-hours."]}}